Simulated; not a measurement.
{"formula": "CoNiRhPt", "space_group": "I-4m2", "property": "orbital make-up of the electronic states", "method": {"name": "r²SCAN, with Löwdin's projections of the states", "program": "our DFT code", "known_error": "In our tests on 61 crystals, our DFT code and VASP agreed within 0.05 eV on a centre and 1 point on a share nine times in ten, but another choice of orbitals often changes a share by 10 to 60% of itself, and typically moves a centre by 0.1 eV, or by 0.3 for an early metal's d and 0.7 for a metal's p."}, "notes": ["Our DFT code projects the states on free atoms' orbitals, made orthogonal by Löwdin's method, and our own script averages over energy, so counts and shares are approximate.", "A shell's centre is the mean energy of the middle 80% of its filled states, over all its element's atoms, and its marks are the means around their 10% and 90% points. Its count includes its share of the bonds, so a formally empty shell has one too.", "Energies are from the Fermi level, and states are counted down to −12 eV. A shell may have gaps between its marks, so its centre is a mean and needn't be a level. Weight in a distant band can pull a mark far out, and the centre too.", "Densities of states are of both spins, and are converged to about 5%, except beside narrow peaks and in dips. Those at the Fermi level are averaged over about 0.1 eV, so beside a steep edge they take in its tail.", "The rest of the states lies in shells that aren't named, such as most elements' outer s, or in no orbital, as between the atoms. Most metals' empty p shells aren't projected on, so their neighbours' counts and shares take in part of that weight.", "These states are calculated without spin–orbit coupling, which would split Pt 5d.", "The remaining notes are on the crystal's structure and ground state.", "The magnetic orders were compared without spin–orbit coupling, which is strong on Rh, and can change which is lowest.", "r²SCAN can give a metal moments that are too large, or that the real one lacks, and can choose the wrong order."], "structure": {"cell": {"a": 3.839, "c": 7.022}, "sites": [["Co", "2a", 0, 0, 0], ["Ni", "2b", 0, 0, 0.5], ["Rh", "2c", 0, 0.5, 0.25], ["Pt", "2d", 0, 0.5, 0.75]], "relaxed_in": "r²SCAN", "starting_structure": "a calculated one from the Alexandria database"}, "values": {"filled_shells": {"Co 3d": {"electrons_per_atom": 7.5, "centre_eV": -3.13, "lower_mark_eV": -5.3, "upper_mark_eV": -0.8}, "Ni 3d": {"electrons_per_atom": 8.7, "centre_eV": -2.09, "lower_mark_eV": -4.4, "upper_mark_eV": -0.7}, "Rh 4d": {"electrons_per_atom": 8.3, "centre_eV": -2.87, "lower_mark_eV": -5.6, "upper_mark_eV": -0.7}, "Pt 5d": {"electrons_per_atom": 9.0, "centre_eV": -3.87, "lower_mark_eV": -5.8, "upper_mark_eV": -1.1}}, "states_at_the_fermi_level_per_eV_per_atom": 0.69, "mean_states_per_eV_per_atom_in_ranges_from_the_fermi_level": {"−1.5 to 0 eV": 1.45, "−0.3 to 0 eV": 0.71, "0 to 0.3 eV": 0.65, "0 to 1.5 eV": 0.88}, "shares_at_the_fermi_level_percent": {"Co 3d": 24, "Ni 3d": 24, "Rh 4d": 23, "Pt 5d": 16, "the rest": 13}, "states_at_the_fermi_level_per_eV_per_atom_of_its_element": {"Co 3d": 0.67, "Ni 3d": 0.65, "Rh 4d": 0.64, "Pt 5d": 0.44}}, "ground_state": {"method": "r²SCAN", "program": "our DFT code", "energy_above_hull_meV_per_atom": 0, "magnetic_order": "ferromagnetic"}, "notes_on_the_results": {"notes": ["Within 1.5 eV of the Fermi level the density of states, per eV and atom and averaged over about 0.1 eV, is highest (2.04) at −0.90 eV. Within 1.5 eV of the Fermi level it is lowest (0.31) at the upper end of that range."]}, "run_times": {"this_property": ["Our DFT code, r²SCAN single point with density of states (4 atoms, 11×11×11 k-mesh, 19×19×19 k-mesh for the density of states, spin-polarised): 33 s on 16 vCPUs (AMD EPYC)."]}}